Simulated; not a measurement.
{"formula": "AgAuIn", "space_group": "I4mm", "property": "optical response and colour of a metal", "method": {"name": "r²SCAN", "program": "dft", "known_error": "In our tests on 21 metals, its reflectance near 633 nm missed the measured one by 4 percentage points in the median, but by 19 to 28 in copper, TiN and AuAl₂, and in an earlier test by 38 in VN."}, "notes": ["The spectrum is that of independent particles, without local fields or spin–orbit coupling. The free electrons' damping isn't calculated, but taken as 0.1 eV. The transitions between bands are smeared by 0.1 eV, and their lifetimes, which would smooth peaks and dips, are left out.", "A reflectance is a flat surface's at normal incidence, and the colour is that of its mirror reflection in daylight. They and ε are means over polarisations. The film is free-standing and has that mean ε, and the sunlight is AM1.5G. The sphere is far smaller than the wavelength, and a value for a range is a mean over photon energy.", "r²SCAN puts the filled d bands of Ag and Au too high, so any transitions from them begin too low, in a true metal by some tenths of an eV.", "The lowest plasmon is taken as the first energy at which ε₁ rises through zero with an ε₂ under 2, or under 5 if that zero is sharp. The strongest peak of energy loss can lie far higher. Over 8 eV ε₁ often grazes zero, so the plasmon can be many eV wide, and another zero could have counted. Its energy hasn't been tested against measurement."], "structure": {"cell": {"a": 3.65, "c": 8.675}, "sites": [["Ag", "2a", 0, 0, 0], ["Au", "2a", 0, 0, 0.3364], ["In", "2a", 0, 0, 0.6699]], "relaxed_in": "r²SCAN", "starting_structure": "a calculated one from the Alexandria database"}, "values": {"unscreened_plasma_energy_of_free_electrons_eV": 8.16, "least_unscreened_plasma_energy_over_polarisations_eV": 7.83, "polarisation_of_plasmon_and_onset": "none, as they are those of the mean ε", "lowest_plasmon_eV": 9.69, "interband_onset_eV": null, "reflectance_percent": {"450 nm": 68, "550 nm": 68, "633 nm": 77, "650 nm": 79}, "permittivity_at_633_nm": {"ε1": -17, "ε2": 10}, "interband_ε2": {"0.5 eV": 23, "0.75 eV": 49, "1 eV": 41, "1.25 eV": 26, "1.5 eV": 17, "2 eV": 9.3, "3 eV": 9.4, "5 eV": 3.4}, "plasmonic_quality_−ε1/ε2_at_633_nm": 1.7, "colour_CIELAB": {"L*": 87, "a*": 4, "b*": 2, "C*": 4}, "sunlight_absorbed_by_an_opaque_piece_percent": 21, "daylight_through_a_10_nm_film_percent": 30, "width_of_hyperbolic_range_eV": 0.0, "absorption_of_a_small_sphere_in_water_um2_per_um3": {"400 to 700 nm": 15, "700 to 1350 nm": 2.2}, "mean_interband_ε2_from_800_to_2500_nm": 33}, "ground_state": {"method": "r²SCAN", "program": "dft", "energy_above_hull_meV_per_atom": 63, "magnetic_order": "none"}, "notes_on_the_results": {"notes": ["The free electrons' plasma energy is 8.16 eV (8.3 across c and 7.8 along c). With the transitions between bands, the lowest plasmon lies at 9.69 eV, where the mean ε₁ rises through zero and ε₂, with the free electrons' part, is 1.7.", "Up to 8 eV, the mean ε₂ of the transitions between bands has a local peak of 51 at 0.8 eV. It is already over 1 at 0.3 eV, the lowest energy that is looked at, so no onset is given. A clear window, in which it stays under 1 just above the plasmon, is looked for only where the plasmon lies under 5 eV.", "At 633 nm, by axis, ε is −21 + 11i across c and −8.7 + 9.0i along c. Depending on the polarisation, it reflects 83% across c and 66% along c, a contrast of 17 points.", "The absorption of a small sphere of it in water has no strong, clear peak between 0.5 and 5 eV, but rises to 136 μm² per μm³ by 5 eV. The sphere's plasmon needs ε₁ near −3.5 and a small ε₂."]}, "run_times": {"this_property": ["r²SCAN single point with independent-particle optics (3 atoms, 1,125 k-points, 45 bands, k·p interpolation between the k-points): 40 s on 4 vCPUs (Intel Xeon)."]}}